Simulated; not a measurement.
{"formula": "Mn3GaC", "space_group": "Pm-3m", "property": "optical response and colour of a metal", "method": {"name": "r²SCAN", "program": "dft", "known_error": "In our tests on 21 metals, its reflectance near 633 nm missed the measured one by 4 percentage points in the median, but by 19 to 28 in copper, TiN and AuAl₂, and in an earlier test by 38 in VN."}, "notes": ["The spectrum is that of independent particles, without local fields or spin–orbit coupling. The free electrons' damping isn't calculated, but taken as 0.1 eV. The transitions between bands are smeared by 0.1 eV, and their lifetimes, which would smooth peaks and dips, are left out.", "A reflectance is a flat surface's at normal incidence, and the colour is that of its mirror reflection in daylight. They and ε are means over polarisations. The film is free-standing and has that mean ε, and the sunlight is AM1.5G. The sphere is far smaller than the wavelength, and a value for a range is a mean over photon energy.", "These are the figures of the magnetic order that is given, and can change much with that order. The plasma energy and colour can be far off if the moments are false. Its magnetic order, with its orbitals, has less symmetry than the structure, and so adds to any difference between polarisations. Domains, or warmth, would average that part out.", "The lowest plasmon is taken as the first energy at which ε₁ rises through zero with an ε₂ under 2, or under 5 if that zero is sharp. The strongest peak of energy loss can lie far higher. Over 8 eV ε₁ often grazes zero, so the plasmon can be many eV wide, and another zero could have counted. Its energy hasn't been tested against measurement.", "The remaining notes are on the crystal's structure and ground state.", "A non-collinear magnetic order, of which none was calculated, may be lower.", "r²SCAN can give a metal moments that are too large, or that the real one lacks, and can choose the wrong order.", "r²SCAN's large moments on Mn made several metals' volumes over 5% too large in our tests."], "caution": "The crystal's structure or ground state is in some doubt; see the notes after the results.", "values": {"unscreened_plasma_energy_of_free_electrons_eV": 2.28, "polarisation_of_plasmon_and_onset": "in the direction in which the crystal conducts best", "lowest_plasmon_eV": 16.12, "interband_onset_eV": null, "reflectance_percent": {"450 nm": 47, "550 nm": 48, "633 nm": 52, "650 nm": 53}, "permittivity_at_633_nm": {"ε1": 1.3, "ε2": 20}, "interband_ε2": {"0.5 eV": 41, "0.75 eV": 28, "1 eV": 28, "1.25 eV": 21, "1.5 eV": 24, "2 eV": 19, "3 eV": 13, "5 eV": 9.8}, "colour_CIELAB": {"L*": 75, "a*": 1, "b*": 1, "C*": 2}, "sunlight_absorbed_by_an_opaque_piece_percent": 48, "daylight_through_a_10_nm_film_percent": 25, "width_of_hyperbolic_range_eV": null, "absorption_of_a_small_sphere_in_water_um2_per_um3": {"400 to 700 nm": 14, "700 to 1350 nm": 4.4}, "mean_interband_ε2_from_800_to_2500_nm": 27}, "structure": {"cell": {"a": 3.978}, "sites": [["Mn", "3c", 0, 0.5, 0.5], ["Ga", "1a", 0, 0, 0], ["C", "1b", 0.5, 0.5, 0.5]], "relaxed_in": "r²SCAN", "starting_structure": "a measured one from the Crystallography Open Database"}, "ground_state": {"method": "r²SCAN", "program": "dft", "energy_above_hull_meV_per_atom": 0, "magnetic_order": "antiferromagnetic"}, "notes_on_the_results": {"notes": ["The free electrons' plasma energy is 2.28 eV (2.7 along c, 2.0 along b and 2.0 along a). The plasmon is given for light polarised in the direction in which the crystal conducts best. That polarisation's ε₁ first rises through zero at 0.41 eV, but with an ε₂ of 41 that is too damped to count as a plasmon. The lowest zero that is sharp, or has little loss, is the plasmon at 16.12 eV.", "For light polarised in the direction in which the crystal conducts best, the ε₂ of the transitions between bands is already over 1 at 0.3 eV, the lowest energy that is looked at, so no onset is given. A clear window, in which it stays under 1 just above the plasmon, is looked for only where the plasmon lies under 5 eV.", "At 633 nm, by axis, ε is −4.9 + 25i along c, 4.5 + 17i along b and 4.5 + 17i along a. Depending on the polarisation, the reflectance runs from 48 to 61%, a contrast of 13 points.", "The absorption of a small sphere of it in water has no strong, clear peak between 0.5 and 5 eV, but rises to 52 μm² per μm³ by 5 eV. The sphere's plasmon needs ε₁ near −3.5 and a small ε₂.", "From 4.06 eV to 4.58 eV, ε₁ is negative for one polarisation and positive for another, and that is the widest of several such stretches. But to count as hyperbolic it has to be larger in size than ε₂ in both, and no such range is 0.05 eV wide. Within that stretch it comes nearest at 4.18 eV, where ε is −1.1 + 10i along c and 1.0 + 9.8i along b.", "The order of its spins splits polarisations that the structure makes alike, so its contrast between polarisations and any hyperbolic range may owe something to that order, and aren't given as values.", "The remaining notes are on the crystal's structure and ground state.", "Its volume ends 6% larger than in the measured structure from which it began, which is beyond the usual error.", "In its magnetic order, a distortion strains the crystal by up to 1.9% and shifts atoms by up to 0.03 Å, which is averaged out in the structure that is given."]}, "run_times": {"this_property": ["r²SCAN single point with independent-particle optics (10 atoms, 1,024 k-points, 71 empty bands, spin-polarised): 10 min on 16 vCPUs (Intel Xeon)."]}}